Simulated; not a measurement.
{"material": "amorphous SiO₂/largely crystalline HfO₂ with an oxide layer of C, at 10.9×10¹⁴ cations/cm²", "family": "thinner and thicker dipole layers between amorphous silica and largely crystalline hafnia", "design": {"dopant": "C", "codopant": null, "share": 50, "cations": 12}, "added_cations_1e14_per_cm2": {"C": 10.88}, "method": "Learned potentials made this structure. NEP89 quenched the two films, and PET-MAD relaxed them, and then, with every mass set to 25 u, melted the middle of the stack at 5000 K, held it at 3200 K for 4.5 ps, cooled it to 1400 K in 9 ps and then to 100 K, and relaxed it. r²SCAN at 500 eV (PAW, Γ point, dipole correction) then relaxed it for up to 12 steps, towards 0.12 eV/Å. Atoms tagged 0 stayed where the potentials put them, and those tagged 2 moved as one body. The undoped stacks' and crystalline oxides' values were calculated beforehand in the DFT code, with the same PAW files. A threshold shift is the vacuum step of a blank, which is the same stack with a layer of HfO₂, less this stack's. In trials with C alone, at eight cations a cell, no chain of bonds joined the silica to the hafnia in 12 of 16 cells. The shift of such a cell is that of two separate faces with the oxide between them, and not of a bonded gate stack. About half of the carbon was free CO₂. The blank's layer has as many cations as this one. What HSE06 adds to the blank is taken from a blank with eight. No cell was tested for whether bonds still join the silica to the hafnia.", "check_against_measurements": "At this dose the method failed its check. With La, Al and Y, mean shifts from the blank were 0.37 V off, where predicting no shift gives 0.29, though the three came out in the measured order. From the stack with no layer, which wasn't the check's zero, they were 0.20 V off. The measured values were interpolated or scaled from other doses, and the other elements and quantities are unchecked at this one. No measured shift was compared for C.", "limits": "There is no silicon channel, gate metal or fixed charge, and the layer was put at the interface by hand. The potentials have no explicit long-range electrostatics. PET-MAD's energies favour large dipoles more than r²SCAN's do, so it probably exaggerates differences between layers. The slab's free faces can set its gap. The melt's height is fixed by an assumed volume for each oxide, which the added thickness mostly repeats.", "note": "This is one small glass. Its step scatters from glass to glass by 0.6 to 1.2 V, depending on the layer, so only the mean of many is a prediction. A state's shares are as the DFT code divides it among the atoms, and another division would give other shares.", "zero_of_the_shifts": "The blank only adds HfO₂ to HfO₂, which should shift nothing, yet its vacuum step lies 0.41 ± 0.05 V from that of the stack with no layer, for an unknown cause. So the zero of these shifts is unsure by about that much, and those from the blank were mostly more negative than the measured ones.", "left_out_of_the_mean_because": "the gap was under 0.2 eV", "r2SCAN": {"vacuum_step_hafnia_less_silica_eV": -2.202, "slab_gap_eV": 0.024, "highest_filled_state_shares": {"O": 0.41, "Si": 0.0, "Hf": 0.58, "C": 0.01}, "lowest_empty_state_shares": {"O": 0.95, "Si": 0.05, "Hf": 0.0, "C": 0.0}, "threshold_shift_V": 0.271, "largest_force_left_eV_per_angstrom": 0.689, "dopants": {"C": {"effective_coordination_number": 2.05, "oxygen_bond_angstrom": 1.17, "share_of_its_oxygens_on_Si": 0.0, "share_of_its_oxygens_on_Hf": 0.28}}, "Si_O_Si_bridges": 47, "oxygens_on_one_Si": 2, "O_O_bonds": 0}, "structure_from_the_learned_potentials": {"cell_angstrom": [10.5, 10.5, 32.0], "elements": "O O O Si O Si O Si O O O Si Si O Si O Si O O Si O O O Si Si O O O Si Si O Si O Si O Si O Si O Si O O Si O Si O O O O Si O O O O O O O O O O Si O Si O Si O O O O O Si O O O O O Hf O Hf Hf Hf Hf O O O O Hf O O Hf O O Hf O O Hf O O Hf O O O Hf O O O O Hf O Hf Hf O O O Hf O Hf O Hf O Hf O O Hf O O O O O O O O O O Hf Hf O Hf O Hf O O Hf O O O O O C C C O O O O C O O O O O O O C O O C O O C C C O O C O O C C O", "tags": "000101100101110000010110110111000110101010011011010010101100001101010001111121112211212122222212221121112121221222111212111222212112112122122112111111111111111111111111111111111111", "positions_angstrom": [[5.747, 2.725, 7.525], [1.735, 3.892, 5.556], [0.318, 4.396, 7.703], [6.292, 3.04, 8.988], [6.294, 5.914, 7.385], [4.983, 3.804, 11.487], [3.489, 4.178, 12.081], [0.259, 4.372, 6.076], [9.318, 0.576, 5.295], [8.205, 5.572, 12.098], [5.131, 6.697, 5.289], [9.791, 8.738, 11.108], [0.607, 5.028, 9.156], [0.299, 2.16, 11.985], [8.843, 1.992, 5.955], [10.344, 5.91, 5.672], [7.461, 5.685, 8.487], [9.013, 8.357, 5.935], [1.593, 8.544, 7.659], [6.69, 8.971, 10.902], [6.5, 4.325, 5.334], [5.7, 8.919, 9.623], [10.049, 10.084, 11.99], [5.953, 2.95, 5.936], [1.625, 7.963, 9.157], [6.441, 7.716, 11.927], [3.918, 0.04, 8.522], [9.805, 5.502, 10.034], [9.737, 5.814, 11.642], [4.27, 8.958, 8.872], [9.634, 3.344, 5.465], [9.035, 6.769, 6.137], [1.346, 0.962, 8.327], [1.094, 3.518, 11.641], [5.71, 2.468, 12.09], [6.416, 5.857, 5.756], [0.379, 8.626, 9.927], [2.049, 9.017, 6.176], [6.777, 1.726, 9.798], [10.226, 0.905, 8.358], [7.028, 6.374, 9.871], [4.352, 7.884, 7.628], [3.193, 3.701, 6.285], [1.552, 6.342, 9.083], [6.846, 6.202, 11.476], [0.735, 9.336, 5.319], [3.047, 8.415, 9.806], [5.678, 5.195, 11.914], [9.304, 1.963, 7.524], [6.76, 1.416, 11.398], [8.743, 6.346, 7.709], [9.842, 10.011, 7.631], [0.323, 4.8, 12.321], [4.4, 3.028, 5.372], [8.275, 8.894, 10.505], [3.531, 5.275, 6.766], [5.074, 3.684, 9.87], [2.565, 3.062, 12.257], [7.236, 1.981, 5.62], [2.794, 10.474, 6.284], [9.833, 9.723, 6.031], [7.792, 6.409, 5.181], [9.718, 1.091, 11.47], [8.262, 1.601, 11.982], [3.943, 6.858, 6.392], [9.731, 1.041, 9.867], [7.516, 4.09, 8.804], [10.006, 7.381, 11.978], [2.828, 7.73, 5.578], [3.059, 2.506, 7.407], [2.815, 0.906, 7.636], [6.349, 10.372, 11.663], [2.239, 2.674, 23.158], [7.632, 2.271, 20.906], [2.25, 0.167, 22.918], [3.99, 7.915, 21.174], [0.496, 5.581, 26.388], [4.866, 6.818, 18.06], [9.349, 9.105, 21.457], [0.498, 1.276, 22.667], [2.247, 8.245, 25.284], [7.494, 5.582, 26.388], [1.272, 7.368, 17.04], [0.505, 10.384, 21.115], [7.496, 6.834, 24.805], [5.804, 0.134, 22.86], [9.245, 8.245, 25.286], [0.529, 2.67, 21.218], [7.493, 4.11, 25.0], [5.742, 2.994, 25.29], [0.494, 9.36, 25.001], [9.243, 4.434, 26.816], [7.496, 0.329, 26.394], [7.493, 1.583, 24.813], [7.44, 0.076, 20.808], [0.495, 0.328, 26.395], [5.75, 9.682, 26.816], [2.245, 4.431, 26.818], [2.228, 3.954, 21.599], [9.165, 2.699, 23.075], [7.498, 9.362, 24.997], [5.711, 5.457, 22.912], [7.496, 6.529, 22.678], [5.839, 2.708, 23.034], [5.74, 1.626, 26.767], [5.715, 7.956, 23.11], [2.243, 6.874, 26.756], [0.518, 6.561, 22.693], [5.745, 6.876, 26.758], [3.994, 5.581, 26.386], [5.604, 4.038, 21.485], [3.991, 4.108, 24.998], [9.243, 9.68, 26.819], [9.246, 1.624, 26.767], [2.249, 9.236, 21.477], [9.281, 7.94, 23.113], [9.356, 3.995, 21.489], [2.242, 1.621, 26.769], [5.649, 9.131, 21.469], [5.742, 4.436, 26.812], [3.992, 1.283, 22.664], [0.503, 7.91, 21.167], [5.693, 8.73, 19.08], [2.243, 2.991, 25.293], [0.494, 6.833, 24.803], [3.995, 6.834, 24.803], [2.247, 9.679, 26.814], [9.294, 3.925, 19.12], [9.247, 6.874, 26.76], [9.177, 0.124, 22.822], [7.482, 4.921, 21.186], [0.495, 1.581, 24.811], [3.927, 5.151, 21.128], [0.533, 5.139, 21.128], [9.243, 2.993, 25.292], [3.955, 6.572, 22.698], [3.992, 1.582, 24.811], [5.748, 8.245, 25.284], [8.762, 2.086, 15.269], [3.997, 0.328, 26.394], [3.999, 9.361, 25.0], [3.936, 2.677, 21.211], [7.496, 1.264, 22.806], [0.495, 4.108, 25.001], [1.275, 3.845, 10.062], [4.002, 10.389, 21.115], [9.31, 9.301, 19.054], [9.828, 0.04, 15.025], [2.601, 3.156, 14.945], [3.551, 7.082, 13.476], [9.814, 10.174, 18.457], [7.507, 8.017, 21.233], [2.857, 7.123, 12.554], [4.233, 7.044, 14.421], [9.262, 5.434, 22.906], [5.175, 2.795, 18.566], [3.754, 3.275, 14.914], [5.903, 10.078, 14.753], [4.625, 1.985, 17.974], [10.353, 0.514, 17.891], [7.578, 1.257, 18.878], [2.293, 9.269, 19.085], [3.905, 10.062, 13.573], [2.598, 9.746, 18.061], [1.448, 3.045, 15.032], [1.504, 5.111, 17.531], [5.285, 7.762, 18.562], [8.976, 5.659, 17.618], [5.932, 4.32, 16.567], [4.909, 10.071, 14.152], [7.55, 1.206, 20.076], [9.134, 4.792, 18.355], [2.237, 5.409, 23.002], [2.242, 7.965, 23.099], [1.399, 6.239, 17.273], [7.069, 4.829, 14.613], [5.716, 3.612, 19.216], [9.296, 1.066, 15.132], [6.488, 4.568, 15.574], [2.902, 10.185, 17.045]]}, "structure_after_r2SCAN": {"cell_angstrom": [10.5, 10.5, 32.0], "elements": "O O O Si O Si O Si O O O Si Si O Si O Si O O Si O O O Si Si O O O Si Si O Si O Si O Si O Si O Si O O Si O Si O O O O Si O O O O O O O O O O Si O Si O Si O O O O O Si O O O O O Hf O Hf Hf Hf Hf O O O O Hf O O Hf O O Hf O O Hf O O Hf O O O Hf O O O O Hf O Hf Hf O O O Hf O Hf O Hf O Hf O O Hf O O O O O O O O O O Hf Hf O Hf O Hf O O Hf O O O O O C C C O O O O C O O O O O O O C O O C O O C C C O O C O O C C O", "tags": "000101100101110000010110110111000110101010011011010010101100001101010001111121112211212122222212221121112121221222111212111222212112112122122112111111111111111111111111111111111111", "positions_angstrom": [[5.747, 2.725, 7.525], [1.735, 3.892, 5.556], [0.318, 4.396, 7.703], [6.276, 3.052, 8.995], [6.294, 5.914, 7.385], [4.97, 3.834, 11.504], [3.527, 4.296, 12.092], [0.259, 4.372, 6.076], [9.318, 0.576, 5.295], [8.269, 5.623, 12.12], [5.131, 6.697, 5.289], [9.807, 8.786, 11.11], [0.624, 5.025, 9.163], [0.163, 2.268, 11.989], [8.843, 1.992, 5.955], [10.344, 5.91, 5.672], [7.461, 5.685, 8.487], [9.013, 8.357, 5.935], [1.593, 8.544, 7.659], [6.687, 8.979, 10.907], [6.5, 4.325, 5.334], [5.706, 8.913, 9.62], [10.064, 10.127, 12.0], [5.953, 2.95, 5.936], [1.629, 7.969, 9.158], [6.464, 7.719, 11.93], [3.918, 0.04, 8.522], [9.829, 5.525, 10.04], [9.794, 5.858, 11.643], [4.275, 8.96, 8.87], [9.634, 3.344, 5.465], [9.035, 6.769, 6.137], [1.346, 0.962, 8.327], [1.112, 3.538, 11.678], [5.67, 2.463, 12.088], [6.416, 5.857, 5.756], [0.391, 8.658, 9.925], [2.049, 9.017, 6.176], [6.741, 1.721, 9.791], [10.226, 0.905, 8.358], [7.072, 6.386, 9.876], [4.352, 7.884, 7.628], [3.193, 3.701, 6.285], [1.558, 6.35, 9.079], [6.898, 6.209, 11.483], [0.735, 9.336, 5.319], [3.053, 8.416, 9.805], [5.786, 5.161, 11.932], [9.304, 1.963, 7.524], [6.704, 1.411, 11.391], [8.743, 6.346, 7.709], [9.842, 10.011, 7.631], [0.385, 4.87, 12.337], [4.4, 3.028, 5.372], [8.279, 8.938, 10.533], [3.531, 5.275, 6.766], [5.077, 3.714, 9.877], [2.484, 2.964, 12.331], [7.236, 1.981, 5.62], [2.794, 10.474, 6.284], [9.833, 9.723, 6.031], [7.792, 6.409, 5.181], [9.68, 1.123, 11.471], [8.204, 1.576, 11.975], [3.943, 6.858, 6.392], [9.729, 1.038, 9.867], [7.516, 4.09, 8.804], [10.04, 7.432, 11.979], [2.828, 7.73, 5.578], [3.059, 2.506, 7.407], [2.815, 0.906, 7.636], [6.295, 10.366, 11.669], [2.331, 2.673, 23.027], [7.669, 2.256, 20.82], [2.329, 0.13, 22.833], [4.104, 7.908, 21.078], [0.581, 5.517, 26.271], [4.802, 7.089, 17.913], [9.306, 9.131, 21.41], [0.597, 1.261, 22.506], [2.332, 8.182, 25.166], [7.58, 5.518, 26.271], [1.792, 7.128, 16.843], [0.594, 10.373, 20.975], [7.581, 6.77, 24.687], [5.755, 0.134, 22.818], [9.33, 8.181, 25.169], [0.632, 2.663, 21.055], [7.578, 4.046, 24.883], [5.827, 2.93, 25.173], [0.579, 9.297, 24.883], [9.328, 4.37, 26.698], [7.581, 0.266, 26.277], [7.578, 1.52, 24.695], [7.521, 0.098, 20.558], [0.58, 0.265, 26.277], [5.835, 9.619, 26.698], [2.33, 4.368, 26.7], [2.321, 3.951, 21.458], [9.313, 2.662, 22.965], [7.583, 9.299, 24.88], [5.798, 5.411, 22.81], [7.579, 6.491, 22.537], [5.853, 2.662, 22.944], [5.825, 1.562, 26.649], [5.846, 7.898, 23.018], [2.328, 6.81, 26.638], [0.593, 6.548, 22.554], [5.83, 6.813, 26.641], [4.079, 5.518, 26.269], [5.714, 3.976, 21.414], [4.077, 4.045, 24.881], [9.328, 9.617, 26.701], [9.332, 1.56, 26.649], [2.328, 9.215, 21.378], [9.314, 7.892, 23.021], [9.436, 3.954, 21.409], [2.327, 1.558, 26.652], [5.865, 9.158, 21.415], [5.827, 4.372, 26.695], [4.056, 1.262, 22.503], [0.56, 7.912, 21.097], [5.806, 8.891, 18.968], [2.328, 2.928, 25.176], [0.58, 6.77, 24.686], [4.08, 6.77, 24.686], [2.332, 9.616, 26.696], [9.387, 3.902, 18.988], [9.332, 6.811, 26.643], [9.394, 0.131, 22.78], [7.572, 4.874, 21.095], [0.58, 1.518, 24.694], [4.044, 5.125, 21.019], [0.606, 5.124, 21.017], [9.328, 2.93, 25.175], [4.059, 6.557, 22.552], [4.077, 1.519, 24.694], [5.833, 8.182, 25.167], [8.307, 2.806, 15.676], [4.082, 0.265, 26.276], [4.085, 9.298, 24.882], [4.018, 2.662, 21.037], [7.576, 1.037, 22.7], [0.58, 4.045, 24.884], [1.279, 3.853, 10.085], [4.069, 10.37, 20.982], [9.373, 9.2, 18.953], [9.055, 0.692, 15.074], [2.659, 2.474, 14.958], [3.318, 6.888, 13.485], [9.966, 9.992, 18.326], [7.582, 7.847, 21.002], [2.717, 7.152, 12.536], [3.905, 6.645, 14.464], [9.352, 5.4, 22.8], [5.203, 2.911, 18.414], [3.818, 2.478, 14.872], [5.893, 10.291, 14.975], [4.609, 2.164, 17.78], [10.562, 0.239, 17.686], [7.803, 1.39, 18.716], [2.316, 9.146, 18.942], [3.952, 9.903, 13.768], [2.742, 9.655, 17.98], [1.505, 2.465, 15.119], [1.973, 4.951, 17.624], [5.293, 7.98, 18.442], [9.023, 5.412, 17.268], [5.624, 4.644, 16.423], [4.928, 10.104, 14.357], [7.669, 1.27, 19.902], [9.198, 4.664, 18.124], [2.328, 5.394, 22.86], [2.336, 7.936, 23.005], [1.891, 6.039, 17.228], [6.876, 5.525, 14.664], [5.818, 3.673, 19.064], [8.679, 1.748, 15.364], [6.242, 5.076, 15.527], [3.164, 10.128, 17.024]]}, "run_times": ["melt and quench of 2 cells with the learned potential PET-MAD, 64 runs (180 atoms): 2,877 to 6,051 s each on 4 vCPUs (AMD EPYC, Intel Xeon).", "r²SCAN relaxation, 117 runs (180 atoms): 285 to 1,718 s each on 16 vCPUs (AMD EPYC, Intel Xeon).", "HSE06 single point, 3 runs (180 atoms): 545 to 676 s each on 16 vCPUs (AMD EPYC).", "r²SCAN relaxation, 4 runs (180 atoms): 902 to 1,943 s each on 16 vCPUs (AMD EPYC, Intel Xeon)."]}